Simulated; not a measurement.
{"formula": "ThB4O8", "space_group": "C2/c", "property": "spin–orbit splittings at the band edges", "method": {"name": "r²SCAN with spin–orbit coupling", "program": "dft", "known_error": "In our tests on 11 semiconductors with no atom heavier than tellurium, r²SCAN's split-off energies were typically 5% under the measured ones (in Carrier and Wei, arXiv:cond-mat/0403409), while its gaps are usually too narrow, and its spin splittings have had only one test against measurement (Sakano et al., arXiv:1205.3005)."}, "notes": ["The bands, and so the gap, were made self-consistent with spin–orbit coupling, with no atom moved.", "The crystal has an inversion, which with time reversal keeps every level twofold, so no band's spins are split.", "Coordinates of k are in the reciprocal axes of the conventional cell.", "The remaining notes are on the crystal's structure and ground state.", "The gap in r²SCAN is typically 20 to 30% too narrow, by our tests."], "structure": {"cell": {"a": 16.124, "b": 4.202, "c": 7.317, "beta": 114.66}, "sites": [["Th", "4e", 0, 0.1904, 0.25], ["B", "8f", 0.1413, 0.3104, 0.9924], ["B", "8f", 0.196, 0.1977, 0.7046], ["O", "8f", 0.0523, 0.237, 0.9873], ["O", "8f", 0.133, 0.1973, 0.798], ["O", "8f", 0.1572, 0.3504, 0.5109], ["O", "8f", 0.2161, 0.1444, 0.1676]], "relaxed_in": "r²SCAN", "starting_structure": "a calculated one from the Materials Project"}, "values": {"r²SCAN_gap_without_the_coupling_eV": 5.16, "r²SCAN_gap_with_the_coupling_eV": 5.11, "valence_top_at": "zone-boundary point k = (1, 0, 0)", "conduction_bottom_at": "near k = (0.1, 0.5, −0.4)", "valence_spin_splitting_meV": 0, "valence_spin_splitting_coefficient_α_eV_Å": 0, "conduction_spin_splitting_meV": 0, "conduction_spin_splitting_coefficient_α_eV_Å": 0}, "ground_state": {"method": "r²SCAN", "program": "dft", "energy_above_hull_meV_per_atom": 0, "magnetic_order": "none"}, "notes_on_the_results": {"notes": ["Without the coupling, neither edge is a threefold level that lies clear of the other bands, so no split-off energy is given."]}, "run_times": {"this_property": ["r²SCAN+SOC single point with band energies (26 atoms, 48 k-points, with a search for the band edges over many further k-points): 22 s on 16 vCPUs (AMD EPYC)."]}}